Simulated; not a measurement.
{"formula": "LaYGa2O6", "space_group": "Pmc2_1", "property": "relaxed structure and formation energy", "method": {"name": "r²SCAN", "program": "dft", "known_error": "On oxides and halides in our tests, it missed measured formation enthalpies by 0.07 eV per atom and volumes by 1% on average. Its competing phases and elements may have used one too. Put on one zero, their energies agreed within 0.13 meV per atom in nine of ten, but about one magnetic run in fifty ended in another state."}, "notes": ["A learned potential took the relaxation's first steps, and DFT finished it. No distortion of lower symmetry was looked for, except any that an order of spins or orbitals brings, so the crystal may be unstable against one.", "The hull is built from a list of measured and predicted phases of these elements, in the same method. Most of those were relaxed by a learned potential and then loosely by DFT, which in a few left the potential's cell as it was.", "In our tests the cohesive energies of 22 transition metals missed by 0.4 eV per atom on average, and a compound carries its elements' errors in proportion.", "A label such as O1 counts that element's sites, in the structure's order.", "Our list of phases has no other structure of this formula, so none was compared.", "The gap in r²SCAN is typically 20 to 30% too narrow, by our tests."], "values": {"formation_energy_eV_per_atom": -2.966, "energy_above_hull_meV_per_atom": 37, "cohesive_energy_eV_per_atom": 6.04, "band_gap_eV": 4.42, "gap_is_direct": false, "least_direct_gap_eV": 4.63, "density_g_per_cm3": 6.71, "volume_Å3_per_atom": 11.46, "magnetic_order": "none", "dimensions_of_bonding": 3, "is_polar": true, "nearest_neighbours_Å": {"Ga–O": 1.95, "Y–O": 2.27, "La–O": 2.37}, "neighbours": {"La": "10 O at 2.37 to 3.07 Å [2 more O at 3.41 Å]", "Y": "8 O at 2.27 to 2.61 Å [1 more O at 3.21 Å]", "Ga": "6 O at 1.95 to 2.03 Å [GaO₆ octahedron, angles 86 to 93°]", "O1": "2 Ga at 2.03 Å (157° apart) and 4 La (2 at 2.39 to 2.51 and 2 at 3.03 to 3.07 Å)", "O2": "2 Ga at 1.95 Å (146° apart) and 2 Y at 2.27 and 2.32 Å", "O3": "2 Ga at 1.96 and 2.00 Å (151° apart), 2 La at 2.37 and 2.67 Å and 1 Y at 2.61 Å", "O4": "2 Ga at 2.00 Å (151° apart), 2 Y at 2.34 and 2.49 Å and 1 La at 2.79 Å"}, "shortest_distances_of_other_pairs_Å": {"Y–Ga": 3.07, "La–Ga": 3.22, "Ga–Ga": 3.74, "Y–Y": 3.76, "La–La": 3.78, "La–Y": 3.9}, "lowest_mixture_of_other_formulas": [{"formula": "Y3Ga5O12", "space_group": "Ia-3d", "share_of_atoms": 0.4, "formation_energy_eV_per_atom": -2.82, "structure_is_from": "the Materials Project"}, {"formula": "La3Y2Ga3O12", "space_group": "Ia-3d", "share_of_atoms": 0.4, "formation_energy_eV_per_atom": -3.206, "structure_is_by_analogy": true}, {"formula": "LaGaO3", "space_group": "Pnma", "share_of_atoms": 0.2, "formation_energy_eV_per_atom": -2.966, "structure_is_from": "the Materials Project"}], "energy_above_that_mixture_meV_per_atom": 37}, "structure": {"cell": {"a": 7.711, "b": 5.383, "c": 5.522}, "sites": [["La", "2a", 0, 0.2398, 0], ["Y", "2b", 0.5, 0.2626, 0.1002], ["Ga", "4c", 0.2577, 0.2471, 0.5421], ["O", "2a", 0, 0.32, 0.5513], ["O", "2b", 0.5, 0.1486, 0.5058], ["O", "4c", 0.2153, 0.0468, 0.243], ["O", "4c", 0.3063, 0.4565, 0.8335]], "relaxed_in": "r²SCAN", "before_relaxation": {"source": "a calculated one from the Open Quantum Materials Database", "space_group": "Pmc2_1", "cell": {"a": 7.731, "b": 5.403, "c": 5.508}, "sites": [["La", "2a", 0, 0.2398, 0], ["Y", "2b", 0.5, 0.2632, 0.1003], ["Ga", "4c", 0.2571, 0.2476, 0.5434], ["O", "2a", 0, 0.3252, 0.5544], ["O", "2b", 0.5, 0.1456, 0.5062], ["O", "4c", 0.2123, 0.0474, 0.2438], ["O", "4c", 0.3071, 0.4557, 0.8351]]}}, "notes_on_the_results": {"notes": ["Through its 10 O, La shares faces with 2 La and 4 Ga, edges with 2 La, 2 Y and 4 Ga, and corners with 4 La and 4 Y. Through its 8 O, Y shares faces with 2 Ga, edges with 2 La, 2 Y and 4 Ga, and corners with 4 La, 2 Y and 2 Ga. Through its 6 O, Ga shares faces with 2 La and 1 Y, edges with 2 La and 2 Y, and corners with 1 Y and 6 Ga (Ga–O–Ga 146 to 157°).", "The formation energy is relative to double hcp La, hcp Y (ferromagnetic in r²SCAN, unlike the real metal; the moments lower that metal by about 40 meV per Y atom), α-Ga and O₂ molecules.", "No moments survive from a start with parallel spins.", "The band gap is indirect, from the zone-boundary point k = (0.5, 0.5, 0) to Γ. The least direct gap lies at Γ. Here k is in the reciprocal axes of the conventional cell."]}, "run_times": {"relaxation_and_ground_state": ["The learned potential PET-MAD, first guess at the structure, which DFT may not use (20 atoms): 12 s on 4 vCPUs (Intel Xeon).", "r²SCAN single point, 2 runs (20 atoms): 26 s (36 k-points, spin-polarised) and 42 s (180 k-points) on 4 vCPUs (AMD EPYC).", "r²SCAN relaxation (20 atoms, 36 k-points, 4 steps): 22 s on 4 vCPUs (AMD EPYC).", "r²SCAN single point with band energies (20 atoms, 36 k-points, bands at 73 k-points): 14 s on 16 vCPUs (AMD EPYC).", "r²SCAN single point with band energies (20 atoms, 36 k-points, bands at 8 k-points): 20 s on 4 vCPUs (AMD EPYC).", "Together these used 12 vCPU-minutes."]}}